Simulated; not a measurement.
{"formula": "Ti3O5(OH)2", "space_group": "C2/m", "property": "relaxed structure and ground state", "method": {"name": "optB86b-vdW", "program": "VASP 6.6.1", "in_general": "The crystal is relaxed with density functional theory in VASP, a plane-wave PAW code, using optB86b-vdW, a nonlocal van der Waals functional, with spin. DFT starts from a learned potential's guess (PET-MAD or PET-OMat) where that lies near the starting structure, and from the starting structure too where the guess goes far. A few collinear magnetic orders are tried wherever a moment survives, and the relaxation keeps the starting symmetry unless such an order lowers it. All this is at 0 K, for perfectly ordered crystals, without zero-point energy, spin–orbit coupling or a Hubbard U. VASP gives the energies, forces and stresses, and our own optimiser moves the atoms and the cell, with the stress corrected for the finite cutoff."}, "structure": {"cell": {"a": 15.936, "b": 3.738, "c": 9.447, "beta": 98.57}, "sites": [["Ti", "4i", 0.1235, 0, 0.3477], ["Ti", "4i", 0.174, 0, 0.016], ["Ti", "4i", 0.2289, 0, 0.7161], ["O", "4i", 0.0143, 0, 0.3566], ["O", "4i", 0.0789, 0, 0.1149], ["O", "4i", 0.1332, 0, 0.8308], ["O", "4i", 0.1704, 0, 0.5441], ["O", "4i", 0.2394, 0, 0.2438], ["O", "4i", 0.2935, 0, 0.9552], ["O", "4i", 0.3465, 0, 0.671], ["H", "4i", 0.0172, 0, 0.1022], ["H", "4i", 0.0436, 0, 0.699]], "relaxed_in": "optB86b-vdW", "starting_structure": "a calculated one from the Materials Project", "before_relaxation": {"space_group": "C2/m", "cell": {"a": 16.74, "b": 3.778, "c": 9.507, "beta": 100.28}, "sites": [["Ti", "4i", 0.1271, 0, 0.3397], ["Ti", "4i", 0.1771, 0, 0.007], ["Ti", "4i", 0.2311, 0, 0.7113], ["O", "4i", 0.0217, 0, 0.3448], ["O", "4i", 0.0868, 0, 0.1059], ["O", "4i", 0.1393, 0, 0.8204], ["O", "4i", 0.1746, 0, 0.5368], ["O", "4i", 0.2386, 0, 0.2476], ["O", "4i", 0.2925, 0, 0.9601], ["O", "4i", 0.3452, 0, 0.6755], ["H", "4i", 0.0282, 0, 0.0948], ["H", "4i", 0.037, 0, 0.6942]]}}, "values": {"volume_Å3_per_atom": 11.59, "density_g_per_cm3": 3.07, "formation_energy_eV_per_atom": -2.606, "band_gap_eV": 3.11, "least_direct_gap_eV": 3.16, "magnetic_order": "none"}, "notes_on_the_results": {"notes": ["Relaxed Ti₃O₅(OH)₂: space group C2/m, 24 atoms in the primitive cell, 11.59 Å³ per atom, 3.07 g/cm³", "Neighbours: Ti1 has 6 O (4 at 1.76 to 1.94 and 2 at 2.21 to 2.22 Å) [TiO₆ octahedron, uneven bonds, angles 74 to 105°]. Ti2 has 6 O at 1.77 to 2.25 Å [TiO₆ octahedron, uneven bonds, angles 78 to 107°]. Ti3 has 6 O (1 at 1.75, 4 at 1.96 to 2.00 and 1 at 2.34 Å) [TiO₆ octahedron, uneven bonds, angles 75 to 105°]. O1 has 1 H at 0.99 Å and 1 Ti at 1.76 Å. O2 has 1 H at 0.97 Å and 2 Ti at 1.90 and 2.21 Å (Ti–O–Ti 109°). O3 has 1 H at 1.75 Å on another atom and 2 Ti at 1.77 and 2.00 Å (Ti–O–Ti 110°). O4 has 2 Ti at 1.75 and 1.89 Å (171° apart). O5 has 4 Ti (2 at 1.96, 1 at 2.22 and 1 at 2.25 Å, the nearest two 145° apart). O6 has 4 Ti (2 at 1.95, 1 at 2.07 and 1 at 2.34 Å). O7 has 3 Ti (2 at 1.94 and 1 at 1.98 Å). H1 has 1 O at 0.97 Å, and faces 1 O at 2.37 Å (O–H···O 128°). H2 has 1 O at 0.99 Å, and faces 1 O at 1.75 Å (O–H···O 167°). The shortest Ti–Ti distance is 3.09 Å.", "The strongest bonds, judged by their lengths, form layers, and the shortest contact between those is O–H at 1.75 Å. Between atoms other than H it is O–O at 2.72 Å.", "DFT ends in this structure both from the starting structure and from a learned potential's guess.", "Formation energy: −2.606 eV per atom, from ω-Ti (space group P6/mmm; optB86b-vdW puts this form 11 meV per atom lower than hcp Ti), O₂ molecules and H₂ molecules.", "Magnetism: no moments survive from a start with parallel spins.", "Band gap (optB86b-vdW): 3.11 eV, indirect, from a point near k = (0.17, 0.13, 0.19) to the zone-boundary point k = (1, 0, 0). The least direct gap is 3.16 eV, at a point near k = (0.3, 0, 0.2). Here k is in the reciprocal axes of the conventional cell."]}, "run_times": {"this_calculation": ["VASP, optB86b-vdW single point, 2 runs (24 atoms, 25 k-points, spin-polarised, light settings): 88 s to 3.0 min each on 32 vCPUs (AMD EPYC).", "The learned potential PET-OMat, finite-difference Hessian to precondition DFT's relaxation, 3 runs (24 atoms): 11 to 12 s each on 4 vCPUs, summing to 34 s.", "VASP, optB86b-vdW relaxation, 3 runs (24 atoms): from 4.3 min (15 k-points, 6 steps) to 6.3 min (80 k-points, 3 steps) on 32 vCPUs (Intel Xeon), summing to 16 min.", "VASP, optB86b-vdW single point with band energies (24 atoms, 36 k-points, bands at 150 k-points): 7.3 min on 32 vCPUs (Intel Xeon).", "Together these used 15 vCPU-hours."]}}